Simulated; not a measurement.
{"formula": "C2H14F4N2O2V", "space_group": "P-1", "property": "relaxed structure and formation energy", "method": {"name": "r²SCAN+U+rVV10 (U = 1 eV on V)", "program": "dft", "known_error": "On molecular and organic crystals with hydrogen in our tests, none with a Hubbard U, it put 14 formation energies 0.1 eV per atom below their measured enthalpies, and made volumes 5% too small, on average. Its competing phases and elements may have used any of our builds. Put on one zero, their energies agreed within 0.13 meV per atom in nine of ten, but about one magnetic run in fifty ended in another state."}, "notes": ["The hull is built from a list of measured and predicted phases of these elements, in the same method. Most of those were relaxed by a learned potential and then loosely by DFT, which in a few left the potential's cell as it was.", "The energies of the metals with a U, and of O₂, F₂ and Cl₂, each have a shift that is fitted to measured formation enthalpies.", "In our tests on fluorides of Cr and Co, the method favoured the metal's higher valence by about 0.2 eV per metal atom, which bears on the energy above the hull.", "The formation energy leaves out zero-point energy, which matters with so much hydrogen, and in our tests those of compounds rich in N–H bonds lay 0.06 to 0.19 eV per atom below their measured enthalpies.", "An organic compound can lie far above the hull and still keep, since its bonds change only over high barriers.", "The groups are judged by their atoms' distances, and leave out bonds to metals.", "A label such as N1 counts that element's sites, in the structure's order.", "Our list of phases has no other structure of this formula, so none was compared.", "In our tests on six oxides and oxyhalides of Ti or V with one d electron, the gap in r²SCAN with a U was 0.1 to 0.7 eV too narrow in three, but about 0.8 too wide in the three whose measured gaps are only 0.1 to 0.2 eV.", "r²SCAN+U+rVV10 can choose the wrong magnetic order, or give one to a crystal that really has none.", "A U can give moments to a compound with one d electron that really has none, as it does the metal SrVO₃, and VO₂, whose ions really pair."], "caution": "Some of these results are doubtful; see the notes after them.", "structure": {"cell": {"a": 6.875, "b": 7.689, "c": 7.846, "alpha": 111.1, "beta": 90.63, "gamma": 90.76}, "sites": [["N", "2i", 0.2217, 0.3167, 0.0391], ["N", "2i", 0.2575, 0.7928, 0.3989], ["H", "2i", 0.1274, 0.7196, 0.3586], ["H", "2i", 0.145, 0.3772, 0.4252], ["H", "2i", 0.1672, 0.0693, 0.537], ["H", "2i", 0.156, 0.0374, 0.8755], ["H", "2i", 0.1284, 0.3199, 0.1413], ["H", "2i", 0.1486, 0.3661, 0.9506], ["H", "2i", 0.1593, 0.9922, 0.2933], ["H", "2i", 0.3009, 0.7822, 0.5208], ["H", "2i", 0.3858, 0.1257, 0.8352], ["H", "2i", 0.3583, 0.7208, 0.3041], ["H", "2i", 0.3528, 0.0685, 0.0329], ["H", "2i", 0.3399, 0.4042, 0.0946], ["H", "2i", 0.3747, 0.3727, 0.4175], ["H", "2i", 0.3843, 0.0492, 0.412], ["V", "2i", 0.2555, 0.6072, 0.7828], ["C", "2i", 0.2404, 0.9888, 0.4117], ["C", "2i", 0.2831, 0.1232, 0.9385], ["O", "2i", 0.239, 0.7209, 0.9983], ["O", "2i", 0.2644, 0.4483, 0.4777], ["F", "2i", 0.0473, 0.7283, 0.6985], ["F", "2i", 0.0698, 0.4066, 0.7604], ["F", "2i", 0.4406, 0.7555, 0.7067], ["F", "2i", 0.4638, 0.4444, 0.7891]], "relaxed_in": "r²SCAN+U+rVV10 (U = 1 eV on V)", "before_relaxation": {"source": "a measured one from the Crystallography Open Database", "space_group": "P-1", "cell": {"a": 6.932, "b": 7.822, "c": 8.129, "alpha": 110.32, "beta": 90.12, "gamma": 90.95}, "sites": [["N", "2i", 0.2321, 0.3187, 0.0392], ["N", "2i", 0.2518, 0.779, 0.3921], ["H", "2i", 0.1372, 0.7257, 0.3568], ["H", "2i", 0.141, 0.396, 0.439], ["H", "2i", 0.15, 0.0363, 0.478], ["H", "2i", 0.15, 0.0591, 0.9161], ["H", "2i", 0.157, 0.3304, 0.1311], ["H", "2i", 0.173, 0.3643, 0.9668], ["H", "2i", 0.2193, 0.9738, 0.2829], ["H", "2i", 0.2786, 0.7773, 0.4986], ["H", "2i", 0.342, 0.1121, 0.8427], ["H", "2i", 0.3419, 0.7192, 0.3175], ["H", "2i", 0.3433, 0.0789, 0.0221], ["H", "2i", 0.3431, 0.3788, 0.0759], ["H", "2i", 0.364, 0.381, 0.432], ["H", "2i", 0.3711, 0.0296, 0.4366], ["V", "2i", 0.2562, 0.6043, 0.7751], ["C", "2i", 0.2477, 0.9719, 0.3979], ["C", "2i", 0.2701, 0.1256, 0.9471], ["O", "2i", 0.2502, 0.7198, 0.9807], ["O", "2i", 0.2574, 0.4395, 0.4843], ["F", "2i", 0.0518, 0.7291, 0.6971], ["F", "2i", 0.0645, 0.4181, 0.7736], ["F", "2i", 0.4413, 0.7438, 0.6967], ["F", "2i", 0.4601, 0.4393, 0.7824]]}}, "values": {"formation_energy_eV_per_atom": -1.074, "energy_above_hull_meV_per_atom": 61, "band_gap_eV": 2.62, "gap_is_direct": true, "least_direct_gap_eV": 2.62, "density_g_per_cm3": 1.93, "volume_Å3_per_atom": 7.74, "magnetic_order": "ferromagnetic", "kind_of_order_is_decided_in_this_method": false, "net_moment_μB_per_formula_unit": 1.0, "covalent_groups_of_non_metals_per_formula_unit": {"CH6N": 2, "H2O": 1}, "dimensions_of_bonding": 0, "is_polar": false, "nearest_neighbours_Å": {"H–O": 0.98, "N–H": 1.03, "H–C": 1.09, "V–O": 1.61, "H–F": 1.65}, "neighbours": {"N1 and N2": "3 H at 1.03 Å and 1 C at 1.48 Å", "H1, H6 and H10": "1 N at 1.03 Å, facing 1 F at 1.71 to 1.74 Å (N–H···F 156 to 166°)", "H2 and H13": "1 O at 0.98 Å, facing 1 F at 1.65 to 1.70 Å (O–H···F 168 to 174°)", "H3, H4, H7, H9, H11 and H14": "1 C at 1.09 Å", "H5, H8 and H12": "1 N at 1.03 Å, facing 1 F at 1.78 to 1.88 Å (N–H···F 165 to 175°)", "V": "2 O at 1.61 and 2.26 Å and 4 F (1 at 1.93, 1 at 1.94 and 2 at 1.95 Å) [VO₂F₄ octahedron, uneven bonds, angles 78 to 103°]", "C1 and C2": "3 H at 1.09 Å and 1 N at 1.48 Å", "O1": "1 V at 1.61 Å", "O2": "2 H at 0.98 Å (108° apart) and 1 V at 2.26 Å", "F1 and F3": "1 H at 1.65 to 1.70 Å (bonded to another atom) and 1 V at 1.94 to 1.95 Å", "F2": "2 H at 1.71 Å (bonded to other atoms) and 1 V at 1.95 Å", "F4": "2 H at 1.74 and 1.78 Å (bonded to other atoms) and 1 V at 1.93 Å"}, "lowest_mixture_of_other_formulas": [{"formula": "(NH4)2VF5", "space_group": "Pnma", "share_of_atoms": 0.427, "formation_energy_eV_per_atom": -1.549}, {"formula": "NH4F", "space_group": "P-43m", "share_of_atoms": 0.16, "formation_energy_eV_per_atom": -0.957, "structure_is_from": "our own calculations"}, {"formula": "CH4", "space_group": "I-43m", "share_of_atoms": 0.15, "formation_energy_eV_per_atom": -0.258, "structure_is_from": "the Materials Project"}, {"formula": "H2O", "space_group": "R-3", "share_of_atoms": 0.12, "formation_energy_eV_per_atom": -1.085, "structure_is_from": "the Materials Project"}, {"formula": "V(OH)3", "space_group": "R-3", "share_of_atoms": 0.093, "formation_energy_eV_per_atom": -1.631, "structure_is_by_analogy": true}, {"formula": "C", "share_of_atoms": 0.05}], "energy_above_that_mixture_meV_per_atom": 61}, "measured": ["Measured at 125 K: a = 6.932 Å, b = 7.822 Å, c = 8.129 Å, α = 110.32°, β = 90.12° and γ = 90.95° (Aidoudi et al., Dalton Transactions, 2011; COD 7015601). The relaxed volume is 6.4% smaller. In the measured cell, the relaxed fractional coordinates put every atom but H within 0.17 Å of its measured place, and every H within 0.48 Å. A measured place of H is often rough, above all where it was found with X-rays, which hardly see H and put it too near the atom that it is bonded to.", "Measured: volume 8.27 Å³/atom (125 K, diffraction)."], "notes_on_the_results": {"notes": ["DFT reaches this structure both by itself and after a learned potential has taken the relaxation's first steps. No distortion of lower symmetry was looked for, except any that an order of spins or orbitals brings, so the crystal may be unstable against one.", "The lowest orders that were compared lie within 1 meV per magnetic atom of each other, so in this method the crystal would order only below about 10 K, if at all, unless other pairs of spins couple more strongly.", "Its volume ends 6% smaller than in the measured structure from which it began. The calculation leaves out thermal and zero-point expansion.", "The strongest bonds, judged by their lengths, form separate VO₂H₂F₄ and CH₃NH₃ groups, and the shortest contact between those is H–F at 1.65 Å. That joins two of one kind of part, and not parts of different kinds. Between atoms other than H it is O–F at 2.62 Å.", "The formation energy is relative to N₂ molecules, H₂ molecules, V's fitted energy, graphite, O₂'s fitted energy and F₂'s fitted energy.", "The NH₄F in the mixture lies 11 meV per atom below a measured form, which is in space group P6_3mc (COD 2107259).", "The magnetic order is undecided, since the lowest states are too close to rank with confidence.", "The gap depends on the order: in r²SCAN+U+rVV10 and on the same k-points, another state, with opposed spins and no net moment, has a gap that is 0.07 eV wider.", "Occupations of the d shells' natural orbitals, out of 1 for each spin, with U = 1 eV on V: V, majority 0.99, 0.36, 0.29 × 2, 0.20 and minority 0.31, 0.22 × 2, 0.19, 0.08.", "The electrons with a U may settle in several states, and this is the lowest that a search found in this cell.", "The band gap is direct, at the zone-boundary point k = (0.5, −0.5, 0.5). Both edges of the gap belong to the majority spin. The valence bands are as high at the zone-boundary point k = (0.5, 0, −0.5), to within 0.01 eV. Here k is in the reciprocal axes of the conventional cell."]}, "run_times": {"relaxation_and_ground_state": ["The learned potential PET-OMat, first guess at the structure, which DFT may not use (50 atoms): 27 s on 4 vCPUs (AMD EPYC).", "r²SCAN+U+rVV10 single point, 27 runs: from 6 s (50 atoms, 24 k-points, light settings) to 24 s (100 atoms, 16 k-points, spin-polarised, light settings) on 16 vCPUs, summing to 6.4 min.", "r²SCAN+U+rVV10 search for the lowest filling of the orbitals, 3 runs (50 atoms, 8 k-points, spin-polarised, light settings): 12 to 18 s each on 16 vCPUs (AMD EPYC), summing to 45 s.", "r²SCAN+U+rVV10 relaxation, 5 runs (50 atoms, spin-polarised): from 16 s (24 k-points, 2 steps) to 87 s (120 k-points, 2 steps) on 16 vCPUs (AMD EPYC), summing to 3.8 min.", "r²SCAN+U+rVV10 single point with band energies, 2 runs (50 atoms, 120 k-points, spin-polarised): 39 s (bands at 45 k-points) and 60 s (bands at 106 k-points) on 16 vCPUs (AMD EPYC).", "Together these used 3.4 vCPU-hours."]}}